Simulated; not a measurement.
{"formula": "Ba2MgAg6Ga", "space_group": "R-3m", "property": "orbital make-up of the electronic states", "method": {"name": "r²SCAN, with Löwdin's projections of the states", "program": "our DFT code", "known_error": "In our tests on 61 crystals, our DFT code and VASP agreed within 0.05 eV on a centre and 1 point on a share nine times in ten, but another choice of orbitals often changes a share by 10 to 60% of itself, and typically moves a centre by 0.1 eV, or by 0.3 for an early metal's d and 0.7 for a metal's p."}, "notes": ["Our DFT code projects the states on free atoms' orbitals, made orthogonal by Löwdin's method, and our own script averages over energy, so counts and shares are approximate.", "A shell's centre is the mean energy of the middle 80% of its filled states, over all its element's atoms, and its marks are the means around their 10% and 90% points. Its count includes its share of the bonds, so a formally empty shell has one too.", "Energies are from the Fermi level, and states are counted down to −12 eV, or −17 for Ba 5p, Ga 4s and Ga 4p. A shell may have gaps between its marks, so its centre is a mean and needn't be a level. Weight in a distant band can pull a mark far out, and the centre too.", "Densities of states are of both spins, and are converged to about 5%, except beside narrow peaks and in dips. Those at the Fermi level are averaged over about 0.1 eV, so beside a steep edge they take in its tail.", "The empty d shell of Ba is projected on for the shares, and not for the counts.", "The d shell of Ba is wide enough to take in part of the neighbours' states, so its weight at the Fermi level can be too high.", "These states are calculated without spin–orbit coupling, which would split Ba 5p."], "caution": "Some of these results are doubtful; see the notes after them.", "values": {"filled_shells": {"Ba 5p": {"electrons_per_atom": 6.0, "centre_eV": -14.46, "lower_mark_eV": -14.6, "upper_mark_eV": -14.4}, "Ag 4d": {"electrons_per_atom": 9.9, "centre_eV": -5.03, "lower_mark_eV": -5.9, "upper_mark_eV": -4.2}, "Ga 4s": {"electrons_per_atom": 1.5, "centre_eV": -6.68, "lower_mark_eV": -8.4, "upper_mark_eV": -1.6}, "Ga 4p": {"electrons_per_atom": 3.0, "centre_eV": -2.48, "lower_mark_eV": -6.0, "upper_mark_eV": -0.6}}, "states_at_the_fermi_level_per_eV_per_atom": 0.48, "mean_states_per_eV_per_atom_in_ranges_from_the_fermi_level": {"−1.5 to 0 eV": 0.33, "−0.3 to 0 eV": 0.45, "0 to 0.3 eV": 0.49, "0 to 1.5 eV": 0.52}, "shares_at_the_fermi_level_percent": {"Ba 5d": 39, "Ga 4p": 11, "Ag 4d": 5, "Ga 4s": 2, "the rest": 43}, "states_at_the_fermi_level_per_eV_per_atom_of_its_element": {"Ba 5d": 0.95, "Ag 4d": 0.043, "Ga 4s": 0.082, "Ga 4p": 0.51}}, "structure": {"cell": {"a": 7.002, "c": 18.309}, "sites": [["Ba", "6c", 0, 0, 0.2889], ["Mg", "3a", 0, 0, 0], ["Ag", "18h", 0.1343, 0.8657, 0.12], ["Ga", "3b", 0, 0, 0.5]], "relaxed_in": "r²SCAN", "starting_structure": "a calculated one from the Alexandria database"}, "ground_state": {"method": "r²SCAN", "program": "our DFT code", "energy_above_hull_meV_per_atom": 88, "magnetic_order": "none"}, "notes_on_the_results": {"notes": ["Within 1.5 eV of the Fermi level the density of states, per eV and atom and averaged over about 0.1 eV, is highest (0.65) at +0.50 eV. Within 1.5 eV of the Fermi level it is lowest (0.091) at the lower end of that range.", "The rest of the states lies in shells that aren't named, such as most elements' outer s, or in no orbital, as between the atoms. At the Fermi level it is so large that the named shells are a poor description. Most metals' empty p shells aren't projected on, so their neighbours' counts and shares take in part of that weight."]}, "run_times": {"this_property": ["Our DFT code, r²SCAN single point with density of states, 2 runs (10 atoms, 6×6×6 k-mesh, 12×12×12 k-mesh for the density of states): 29 to 48 s each on 16 vCPUs.", "Of these, the runs added for the analysis of the shells (methods run: r²SCAN) used 7.7 vCPU-minutes.", "Of these, the runs added for the analysis of the Fermi level (methods run: r²SCAN) used 13 vCPU-minutes.", "A calculation may also rest on runs that weren't added for it."]}}